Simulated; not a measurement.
{"formula": "V6Mo5Ni", "space_group": "Immm", "property": "relaxed structure and formation energy", "method": {"name": "r²SCAN", "program": "dft", "known_error": "On alloys and other crystals with few anions or none in our tests, it missed measured formation enthalpies by 0.05 eV per atom and volumes by 1.5% on average. Its competing phases and elements may have used any of our builds. Put on one zero, their energies agreed within 0.13 meV per atom in nine of ten, but about one magnetic run in fifty ended in another state."}, "notes": ["A learned potential took the relaxation's first steps, and DFT finished it. No distortion of lower symmetry was looked for, except any that an order of spins or orbitals brings, so the crystal may be unstable against one.", "The hull is built from a list of measured and predicted phases of these elements, in the same method. Most of those were relaxed by a learned potential and then loosely by DFT, which in a few left the potential's cell as it was.", "In our tests the cohesive energies of 22 transition metals missed by 0.4 eV per atom on average, and a compound carries its elements' errors in proportion.", "The states at the Fermi level are averaged over about 0.1 eV.", "A label such as V1 counts that element's sites, in the structure's order.", "The formation energy is relative to bcc V, bcc Mo and ferromagnetic fcc Ni.", "Our list of phases has no other structure of this formula, so none was compared."], "values": {"formation_energy_eV_per_atom": -0.118, "energy_above_hull_meV_per_atom": 29, "cohesive_energy_eV_per_atom": 5.19, "band_gap_eV": 0.0, "states_at_fermi_level_per_eV_per_atom": 0.57, "unenhanced_sommerfeld_coefficient_mJ_per_K2_per_mol_of_atoms": 1.33, "density_g_per_cm3": 8.39, "volume_Å3_per_atom": 13.92, "magnetic_order": "none", "dimensions_of_bonding": 3, "is_polar": false, "nearest_neighbours_Å": {"V–Mo": 2.58, "V–Ni": 2.64}, "neighbours": {"V1": "6 Mo (2 at 2.58, 2 at 2.61 and 2 at 2.62 Å), 2 Ni at 2.64 Å and 6 V (1 at 2.97, 4 at 3.04 and 1 at 3.08 Å)", "V2": "7 Mo at 2.61 to 2.68 Å, 1 Ni at 2.64 Å and 6 V at 3.00 to 3.05 Å", "Mo1": "8 V (4 at 2.61 and 4 at 2.63 Å), 2 Ni at 3.03 Å and 4 Mo at 3.04 Å", "Mo2": "8 V (4 at 2.61 and 4 at 2.62 Å) and 6 Mo (2 at 3.03, 2 at 3.04 and 2 at 3.08 Å)", "Mo3": "8 V (2 at 2.58, 4 at 2.63 and 2 at 2.68 Å), 2 Ni at 2.98 Å and 4 Mo (2 at 3.03 and 2 at 3.08 Å)", "Ni": "8 V at 2.64 Å and 6 Mo (4 at 2.98 and 2 at 3.03 Å)"}, "lowest_mixture_of_other_formulas": [{"formula": "V2Mo3", "space_group": "R-3m", "share_of_atoms": 0.694, "formation_energy_eV_per_atom": -0.137, "structure_is_from": "Alexandria"}, {"formula": "V3Ni", "space_group": "Pm-3n", "share_of_atoms": 0.259, "formation_energy_eV_per_atom": -0.17, "structure_is_from": "the Materials Project"}, {"formula": "V3Ni2", "space_group": "P2/m", "share_of_atoms": 0.046, "formation_energy_eV_per_atom": -0.192, "structure_is_from": "the Materials Project"}], "energy_above_that_mixture_meV_per_atom": 29}, "structure": {"cell": {"a": 4.28, "b": 6.058, "c": 12.883}, "sites": [["V", "4g", 0, 0.2454, 0], ["V", "8l", 0, 0.2521, 0.3327], ["Mo", "2b", 0, 0.5, 0.5], ["Mo", "4i", 0, 0, 0.1679], ["Mo", "4j", 0.5, 0, 0.3394], ["Ni", "2c", 0.5, 0.5, 0]], "relaxed_in": "r²SCAN", "before_relaxation": {"source": "a guess, made by putting other elements into a known structure and scaling its cell", "space_group": "Immm", "cell": {"a": 4.33, "b": 6.109, "c": 12.991}, "sites": [["V", "4g", 0, 0.2395, 0], ["V", "8l", 0, 0.2546, 0.3304], ["Mo", "2b", 0, 0.5, 0.5], ["Mo", "4i", 0, 0, 0.168], ["Mo", "4j", 0.5, 0, 0.3376], ["Ni", "2c", 0.5, 0.5, 0]]}}, "notes_on_the_results": {"notes": ["No lower state came from starting with parallel or opposed spins."]}, "run_times": {"relaxation_and_ground_state": ["The learned potential PET-OMat, first guess at the structure, which DFT may not use (12 atoms): 9 s on 4 vCPUs (Intel Xeon).", "r²SCAN single point, 12 runs (12 atoms): from 12 s (192 k-points, light settings) to 39 s (192 k-points, spin-polarised, light settings) on 4 vCPUs (AMD EPYC), summing to 4.9 min.", "r²SCAN single point, 8 runs: from 12 s (12 atoms, 576 k-points) to 85 s (24 atoms, 288 k-points, spin-polarised) on 16 vCPUs (AMD EPYC), summing to 4.7 min.", "r²SCAN relaxation, 4 runs: from 15 s (12 atoms, 240 k-points, 5 steps) to 2.1 min (24 atoms, 288 k-points, spin-polarised, 4 steps) on 16 vCPUs (AMD EPYC), summing to 3.0 min.", "r²SCAN single point with band energies (12 atoms, 243 k-points, bands at 220 k-points): 11 s on 16 vCPUs (AMD EPYC).", "Together these used 2.5 vCPU-hours."]}}